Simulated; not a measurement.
{"formula": "TaV4W", "space_group": "F-43m", "property": "orbital make-up of the electronic states", "method": {"name": "r²SCAN, with Löwdin's projections of the states", "program": "our DFT code", "known_error": "In our tests on 61 crystals, our DFT code and VASP agreed within 0.05 eV on a centre and 1 point on a share nine times in ten, but another choice of orbitals often changes a share by 10 to 60% of itself, and typically moves a centre by 0.1 eV, or by 0.3 for an early metal's d and 0.7 for a metal's p."}, "notes": ["Our DFT code projects the states on free atoms' orbitals, made orthogonal by Löwdin's method, and our own script averages over energy, so counts and shares are approximate.", "A shell's centre is the mean energy of the middle 80% of its filled states, over all its element's atoms, and its marks are the means around their 10% and 90% points. Its count includes its share of the bonds, so a formally empty shell has one too.", "Energies are from the Fermi level, and states are counted down to −17 eV. A shell may have gaps between its marks, so its centre is a mean and needn't be a level. Weight in a distant band can pull a mark far out, and the centre too.", "Densities of states are of both spins, and are converged to about 5%, except beside narrow peaks and in dips. Those at the Fermi level are averaged over about 0.1 eV, so beside a steep edge they take in its tail.", "The rest of the states lies in shells that aren't named, such as most elements' outer s, or in no orbital, as between the atoms. Most metals' empty p shells aren't projected on, so their neighbours' counts and shares take in part of that weight.", "These states are calculated without spin–orbit coupling, which would split Ta 5d and W 5d."], "structure": {"cell": {"a": 7.029}, "sites": [["Ta", "4a", 0, 0, 0], ["V", "16e", 0.625, 0.625, 0.625], ["W", "4c", 0.25, 0.25, 0.25]], "relaxed_in": "r²SCAN", "starting_structure": "a calculated one from the Open Quantum Materials Database"}, "values": {"filled_shells": {"Ta 5d": {"electrons_per_atom": 4.0, "centre_eV": -1.79, "lower_mark_eV": -3.7, "upper_mark_eV": -0.6}, "V 3d": {"electrons_per_atom": 4.0, "centre_eV": -1.45, "lower_mark_eV": -3.4, "upper_mark_eV": -0.4}, "W 5d": {"electrons_per_atom": 4.9, "centre_eV": -1.91, "lower_mark_eV": -3.6, "upper_mark_eV": -0.8}}, "states_at_the_fermi_level_per_eV_per_atom": 0.24, "mean_states_per_eV_per_atom_in_ranges_from_the_fermi_level": {"−1.5 to 0 eV": 1.64, "−0.3 to 0 eV": 0.41, "0 to 0.3 eV": 0.3, "0 to 1.5 eV": 0.81}, "shares_at_the_fermi_level_percent": {"V 3d": 76, "Ta 5d": 3, "W 5d": 3, "the rest": 18}, "states_at_the_fermi_level_per_eV_per_atom_of_its_element": {"Ta 5d": 0.045, "V 3d": 0.27, "W 5d": 0.04}}, "ground_state": {"method": "r²SCAN", "program": "our DFT code", "energy_above_hull_meV_per_atom": 0, "magnetic_order": "none"}, "notes_on_the_results": {"notes": ["Within 1.5 eV of the Fermi level the density of states, per eV and atom and averaged over about 0.1 eV, is highest (2.29) at −0.45 eV. It stays above half of that from −1.83 to −0.33 eV, which reaches beyond those 1.5 eV. Within 1.5 eV of the Fermi level it is lowest (0.24) at the Fermi level."]}, "run_times": {"this_property": ["Our DFT code, r²SCAN single point with density of states (6 atoms, 9×9×9 k-mesh, 16×16×16 k-mesh for the density of states): 24 s on 4 vCPUs (AMD EPYC)."]}}